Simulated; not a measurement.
{"material": "amorphous SiO₂/largely crystalline HfO₂ with an oxide layer of 50% P and 50% V, at 10.9×10¹⁴ cations/cm²", "family": "thinner and thicker dipole layers between amorphous silica and largely crystalline hafnia", "design": {"dopant": "P", "codopant": "V", "share": 50, "cations": 12}, "added_cations_1e14_per_cm2": {"P": 5.44, "V": 5.44}, "method": "Learned potentials made this structure. NEP89 quenched the two films, and PET-MAD relaxed them, and then, with every mass set to 25 u, melted the middle of the stack at 5000 K, held it at 3200 K for 4.5 ps, cooled it to 1400 K in 9 ps and then to 100 K, and relaxed it. r²SCAN at 500 eV (PAW, Γ point, dipole correction) then relaxed it for up to 12 steps, towards 0.12 eV/Å. Atoms tagged 0 stayed where the potentials put them, and those tagged 2 moved as one body. The undoped stacks' and crystalline oxides' values were calculated beforehand in the DFT code, with the same PAW files. A threshold shift is the vacuum step of a blank, which is the same stack with a layer of HfO₂, less this stack's. In trials with P alone, at eight cations a cell, no chain of bonds joined the silica to the hafnia in 3 of 16 cells. The shift of such a cell is that of two separate faces with the oxide between them, and not of a bonded gate stack. The blank's layer has as many cations as this one. What HSE06 adds to the blank is taken from a blank with eight. No cell was tested for whether bonds still join the silica to the hafnia.", "check_against_measurements": "At this dose the method failed its check. With La, Al and Y, mean shifts from the blank were 0.37 V off, where predicting no shift gives 0.29, though the three came out in the measured order. From the stack with no layer, which wasn't the check's zero, they were 0.20 V off. The measured values were interpolated or scaled from other doses, and the other elements and quantities are unchecked at this one. No measured shift was compared for P. No measured shift was compared for V.", "limits": "There is no silicon channel, gate metal or fixed charge, and the layer was put at the interface by hand. The potentials have no explicit long-range electrostatics. PET-MAD's energies favour large dipoles more than r²SCAN's do, so it probably exaggerates differences between layers. The slab's free faces can set its gap. The melt's height is fixed by an assumed volume for each oxide, which the added thickness mostly repeats.", "note": "This is one small glass. Its step scatters from glass to glass by 0.6 to 1.2 V, depending on the layer, so only the mean of many is a prediction. A state's shares are as the DFT code divides it among the atoms, and another division would give other shares.", "zero_of_the_shifts": "The blank only adds HfO₂ to HfO₂, which should shift nothing, yet its vacuum step lies 0.41 ± 0.05 V from that of the stack with no layer, for an unknown cause. So the zero of these shifts is unsure by about that much, and those from the blank were mostly more negative than the measured ones.", "r2SCAN": {"vacuum_step_hafnia_less_silica_eV": -0.431, "slab_gap_eV": 1.45, "highest_filled_state_shares": {"O": 0.96, "Si": 0.0, "Hf": 0.04, "V": 0.0, "P": 0.0}, "lowest_empty_state_shares": {"O": 0.25, "Si": 0.01, "Hf": 0.0, "V": 0.73, "P": 0.0}, "threshold_shift_V": -1.439, "largest_force_left_eV_per_angstrom": 0.088, "dopants": {"P": {"effective_coordination_number": 3.88, "oxygen_bond_angstrom": 1.535, "share_of_its_oxygens_on_Si": 0.05, "share_of_its_oxygens_on_Hf": 0.55}, "V": {"effective_coordination_number": 3.45, "oxygen_bond_angstrom": 1.704, "share_of_its_oxygens_on_Si": 0.12, "share_of_its_oxygens_on_Hf": 0.38}}, "Si_O_Si_bridges": 46, "oxygens_on_one_Si": 4, "O_O_bonds": 0}, "structure_from_the_learned_potentials": {"cell_angstrom": [10.5, 10.5, 32.0], "elements": "O Si Si O Si Si O O O O O O O O Si Si O Si O O Si O Si O O O O O O O O O Si Si Si Si O Si O O O O O O O O O Si Si Si O O Si O Si Si Si O O Si O Si O O O O O O O O Si O O O O Hf O Hf Hf O O Hf O O Hf O O O O O O O O O Hf O O O O Hf Hf O Hf Hf Hf O O Hf O Hf O O Hf Hf Hf O Hf O Hf Hf O Hf O O O O O O O O O O O O Hf O O Hf O O Hf Hf O O O O V V O P O O P O O O P O O O P V O O O O O O O O P V O O V O O O O O O O O V O P", "tags": "001111010100100111101010100001111000001110011111100001000101111000001001212112212111211222221112121212211222212222211212111111122121111222211212111111111111111111111111111111111111111111", "positions_angstrom": [[3.792, 8.636, 7.762], [7.759, 6.128, 6.029], [9.896, 1.119, 9.535], [8.259, 8.686, 20.49], [0.177, 8.62, 9.067], [2.132, 9.345, 11.162], [2.529, 9.743, 5.833], [4.217, 5.204, 10.007], [0.84, 8.974, 7.636], [9.688, 7.344, 9.092], [9.82, 1.981, 8.165], [0.315, 0.647, 6.145], [1.326, 8.355, 10.176], [5.934, 2.507, 5.739], [5.158, 8.145, 8.503], [6.057, 0.47, 12.051], [8.432, 3.31, 11.916], [3.186, 1.125, 9.181], [3.001, 2.484, 10.079], [5.305, 6.587, 8.121], [0.974, 0.702, 13.227], [7.894, 6.068, 7.64], [4.904, 5.352, 11.492], [7.062, 10.428, 5.693], [6.692, 3.03, 9.748], [6.581, 5.103, 5.581], [7.075, 1.338, 7.891], [5.059, 8.904, 5.456], [7.426, 7.683, 5.62], [5.126, 8.456, 10.05], [3.292, 8.602, 11.979], [6.048, 0.647, 10.451], [7.57, 4.013, 10.709], [0.003, 4.905, 6.168], [1.467, 10.311, 6.918], [2.9, 5.617, 5.962], [6.392, 8.9, 7.761], [5.436, 4.038, 6.046], [3.903, 4.651, 12.598], [5.135, 6.842, 12.053], [8.684, 1.238, 10.581], [0.161, 3.307, 6.015], [8.515, 2.015, 5.842], [6.412, 4.813, 11.491], [1.072, 9.93, 12.234], [0.607, 1.759, 10.379], [1.432, 4.065, 11.502], [8.702, 1.72, 12.136], [6.111, 1.63, 9.153], [7.073, 1.446, 6.272], [10.377, 5.223, 7.767], [4.625, 1.343, 8.47], [3.629, 8.592, 6.126], [8.597, 4.961, 9.858], [6.535, 8.962, 6.122], [9.963, 1.967, 6.545], [4.356, 5.309, 8.386], [1.653, 6.334, 12.695], [9.2, 5.596, 5.447], [1.785, 2.524, 11.149], [2.943, 10.442, 10.263], [4.835, 8.342, 11.634], [9.935, 10.021, 9.37], [1.372, 5.433, 5.494], [4.016, 4.548, 5.375], [2.956, 5.472, 7.588], [5.168, 4.098, 7.662], [2.117, 0.875, 7.991], [9.975, 1.342, 13.073], [3.246, 7.139, 5.554], [9.157, 5.873, 8.62], [7.422, 0.958, 12.775], [4.274, 7.522, 26.625], [1.623, 4.156, 16.911], [0.777, 10.337, 26.58], [5.9, 9.336, 22.33], [7.696, 8.511, 18.076], [0.776, 3.717, 25.09], [4.277, 8.968, 25.103], [0.413, 5.973, 15.624], [6.028, 5.132, 24.608], [3.439, 4.422, 21.449], [3.445, 6.547, 21.662], [0.42, 8.238, 20.683], [4.276, 3.716, 25.092], [8.519, 6.704, 16.036], [7.895, 2.899, 20.033], [6.028, 10.382, 24.618], [0.775, 5.082, 26.565], [7.774, 10.336, 26.579], [7.778, 5.083, 26.565], [2.526, 5.13, 24.609], [7.666, 3.755, 22.885], [9.884, 4.538, 20.088], [2.003, 8.041, 22.038], [7.774, 2.278, 26.621], [4.828, 10.206, 17.611], [7.774, 7.523, 26.624], [1.076, 4.02, 14.314], [6.025, 6.378, 26.195], [6.359, 5.386, 22.506], [4.274, 2.276, 26.623], [0.776, 8.97, 25.105], [1.1, 8.468, 18.76], [0.054, 1.057, 22.924], [2.527, 2.602, 24.808], [9.526, 7.856, 24.814], [7.776, 8.969, 25.104], [9.525, 10.382, 24.623], [7.325, 2.182, 21.673], [6.025, 7.855, 24.812], [2.525, 10.383, 24.621], [9.525, 6.377, 26.195], [9.524, 1.135, 26.204], [2.526, 6.378, 26.195], [0.526, 6.698, 22.656], [10.216, 4.89, 22.102], [0.776, 2.278, 26.62], [9.37, 7.989, 22.108], [6.025, 1.131, 26.202], [4.045, 8.982, 22.915], [1.279, 4.657, 19.039], [4.612, 4.181, 23.033], [5.874, 0.792, 21.527], [5.334, 9.121, 20.351], [0.575, 9.318, 22.988], [4.908, 6.64, 19.18], [9.525, 2.603, 24.81], [4.28, 10.334, 26.577], [8.47, 6.173, 22.116], [4.277, 5.082, 26.565], [3.353, 4.451, 19.395], [1.505, 4.861, 21.137], [8.85, 1.068, 22.107], [5.319, 4.351, 18.795], [9.527, 5.13, 24.608], [6.024, 2.603, 24.809], [7.774, 3.718, 25.091], [2.526, 7.856, 24.813], [2.875, 8.439, 20.169], [5.22, 0.546, 19.451], [2.526, 1.133, 26.203], [5.856, 7.249, 21.826], [0.776, 7.523, 26.624], [5.891, 8.781, 15.878], [9.165, 2.889, 17.746], [5.002, 2.061, 14.388], [7.628, 8.32, 16.344], [1.818, 9.67, 17.088], [1.502, 4.807, 15.575], [1.594, 6.586, 18.692], [3.656, 9.877, 15.376], [2.022, 9.549, 15.576], [5.842, 3.551, 14.453], [2.848, 5.397, 15.015], [2.013, 1.793, 12.588], [9.893, 6.462, 16.74], [3.183, 0.671, 19.765], [1.738, 8.291, 14.902], [5.784, 9.411, 12.389], [5.003, 10.023, 16.131], [8.63, 3.94, 18.798], [7.364, 0.167, 19.208], [3.564, 2.492, 14.9], [1.186, 0.801, 21.281], [1.402, 0.311, 14.778], [5.396, 2.401, 18.95], [5.526, 6.175, 14.968], [8.472, 9.466, 15.72], [10.323, 7.807, 17.252], [8.348, 9.504, 19.195], [4.463, 7.534, 20.452], [4.89, 1.382, 12.755], [7.796, 8.947, 23.025], [4.707, 4.855, 15.188], [7.218, 4.801, 18.27], [0.412, 3.134, 22.922], [3.022, 2.449, 21.457], [5.689, 0.751, 15.481], [1.446, 2.52, 19.452], [5.645, 4.55, 20.844], [4.749, 4.529, 16.819], [9.849, 5.385, 17.793], [2.106, 4.867, 12.929], [9.781, 9.784, 18.82], [2.192, 1.643, 20.437]]}, "structure_after_r2SCAN": {"cell_angstrom": [10.5, 10.5, 32.0], "elements": "O Si Si O Si Si O O O O O O O O Si Si O Si O O Si O Si O O O O O O O O O Si Si Si Si O Si O O O O O O O O O Si Si Si O O Si O Si Si Si O O Si O Si O O O O O O O O Si O O O O Hf O Hf Hf O O Hf O O Hf O O O O O O O O O Hf O O O O Hf Hf O Hf Hf Hf O O Hf O Hf O O Hf Hf Hf O Hf O Hf Hf O Hf O O O O O O O O O O O O Hf O O Hf O O Hf Hf O O O O V V O P O O P O O O P O O O P V O O O O O O O O P V O O V O O O O O O O O V O P", "tags": "001111010100100111101010100001111000001110011111100001000101111000001001212112212111211222221112121212211222212222211212111111122121111222211212111111111111111111111111111111111111111111", "positions_angstrom": [[3.792, 8.636, 7.762], [7.759, 6.128, 6.029], [9.864, 1.128, 9.532], [8.013, 9.26, 20.172], [0.155, 8.64, 9.062], [2.11, 9.421, 11.152], [2.529, 9.743, 5.833], [4.166, 5.236, 9.994], [0.84, 8.974, 7.636], [9.684, 7.35, 9.088], [9.82, 1.981, 8.165], [0.315, 0.647, 6.145], [1.307, 8.426, 10.172], [5.934, 2.507, 5.739], [5.158, 8.145, 8.503], [5.996, 0.566, 12.028], [8.349, 3.373, 11.902], [3.183, 1.155, 9.166], [2.974, 2.549, 9.991], [5.305, 6.587, 8.121], [0.916, 0.879, 13.123], [7.894, 6.068, 7.64], [4.866, 5.442, 11.455], [7.062, 10.428, 5.693], [6.653, 3.067, 9.721], [6.581, 5.103, 5.581], [7.075, 1.338, 7.891], [5.059, 8.904, 5.456], [7.426, 7.683, 5.62], [5.106, 8.539, 10.028], [3.25, 8.648, 11.964], [6.066, 0.664, 10.425], [7.516, 4.061, 10.682], [0.003, 4.905, 6.168], [1.467, 10.311, 6.918], [2.9, 5.617, 5.962], [6.392, 8.9, 7.761], [5.436, 4.038, 6.046], [3.812, 4.83, 12.568], [5.144, 6.932, 11.967], [8.652, 1.292, 10.562], [0.161, 3.307, 6.015], [8.515, 2.015, 5.842], [6.353, 4.863, 11.447], [1.053, 10.077, 12.175], [0.593, 1.773, 10.338], [1.393, 4.19, 11.294], [8.626, 1.794, 12.108], [6.106, 1.648, 9.141], [7.073, 1.446, 6.272], [10.377, 5.223, 7.767], [4.625, 1.343, 8.47], [3.629, 8.592, 6.126], [8.585, 4.975, 9.85], [6.535, 8.962, 6.122], [9.963, 1.967, 6.545], [4.356, 5.309, 8.386], [1.502, 6.514, 12.375], [9.2, 5.596, 5.447], [1.744, 2.631, 11.036], [2.96, 10.501, 10.274], [4.798, 8.433, 11.609], [9.888, 10.033, 9.353], [1.372, 5.433, 5.494], [4.016, 4.548, 5.375], [2.956, 5.472, 7.588], [5.168, 4.098, 7.662], [2.117, 0.875, 7.991], [9.914, 1.468, 13.011], [3.246, 7.139, 5.554], [9.157, 5.873, 8.62], [7.362, 1.027, 12.759], [4.004, 8.119, 26.28], [1.332, 4.5, 16.619], [0.507, 10.933, 26.236], [5.632, 9.849, 21.981], [7.502, 8.947, 17.764], [0.506, 4.313, 24.746], [4.007, 9.565, 24.758], [0.182, 6.33, 15.294], [5.758, 5.728, 24.264], [3.164, 4.97, 21.119], [3.161, 7.086, 21.318], [0.16, 8.754, 20.377], [4.005, 4.312, 24.748], [8.304, 7.085, 15.657], [7.524, 3.424, 19.726], [5.758, 10.978, 24.274], [0.505, 5.679, 26.221], [7.504, 10.933, 26.235], [7.508, 5.68, 26.221], [2.256, 5.727, 24.265], [7.426, 4.331, 22.544], [9.569, 5.004, 19.783], [1.76, 8.589, 21.728], [7.504, 2.875, 26.276], [4.648, 10.516, 17.385], [7.504, 8.12, 26.279], [0.786, 4.32, 14.035], [5.755, 6.975, 25.851], [6.089, 5.936, 22.164], [4.004, 2.873, 26.279], [0.506, 9.567, 24.761], [0.837, 8.881, 18.469], [-0.171, 1.621, 22.603], [2.257, 3.198, 24.463], [9.256, 8.452, 24.469], [7.506, 9.566, 24.76], [9.255, 10.979, 24.279], [7.081, 2.712, 21.396], [5.755, 8.452, 24.468], [2.255, 10.979, 24.276], [9.255, 6.974, 25.851], [9.254, 1.732, 25.86], [2.256, 6.975, 25.851], [0.264, 7.239, 22.329], [9.926, 5.443, 21.789], [0.506, 2.875, 26.275], [9.116, 8.55, 21.808], [5.755, 1.728, 25.858], [3.763, 9.536, 22.552], [0.978, 5.087, 18.753], [4.357, 4.741, 22.687], [5.665, 1.307, 21.153], [5.07, 9.636, 20.004], [0.297, 9.866, 22.654], [4.617, 7.185, 18.813], [9.255, 3.2, 24.465], [4.01, 10.931, 26.232], [8.196, 6.744, 21.766], [4.007, 5.679, 26.221], [3.068, 4.953, 19.066], [1.217, 5.363, 20.812], [8.653, 1.642, 21.734], [5.027, 4.855, 18.478], [9.257, 5.727, 24.263], [5.754, 3.2, 24.464], [7.504, 4.314, 24.746], [2.256, 8.453, 24.468], [2.599, 8.956, 19.825], [5.011, 1.07, 19.126], [2.256, 1.73, 25.858], [5.566, 7.787, 21.482], [0.506, 8.119, 26.28], [5.736, 9.083, 15.64], [8.85, 3.344, 17.457], [4.901, 2.347, 14.218], [7.489, 8.706, 16.049], [1.769, 9.971, 16.908], [1.222, 5.132, 15.284], [1.292, 7.008, 18.392], [3.551, 10.18, 15.132], [1.956, 9.801, 15.411], [5.727, 3.832, 14.285], [2.576, 5.652, 14.688], [1.953, 1.98, 12.508], [9.662, 6.862, 16.396], [2.98, 1.175, 19.451], [1.686, 8.528, 14.761], [5.696, 9.52, 12.395], [4.872, 10.329, 15.923], [8.318, 4.426, 18.483], [7.144, 0.668, 18.786], [3.443, 2.776, 14.689], [1.005, 1.307, 21.002], [1.289, 0.545, 14.674], [5.102, 2.908, 18.544], [5.266, 6.49, 14.618], [8.284, 9.866, 15.385], [10.076, 8.221, 16.879], [8.124, 10.01, 18.843], [4.187, 8.072, 20.099], [4.842, 1.563, 12.616], [7.527, 9.52, 22.684], [4.478, 5.151, 14.846], [6.929, 5.296, 17.915], [0.156, 3.696, 22.592], [2.824, 2.979, 21.12], [5.589, 1.061, 15.313], [1.205, 2.981, 19.147], [5.349, 5.108, 20.501], [4.436, 4.938, 16.488], [9.582, 5.804, 17.458], [1.955, 5.072, 12.725], [9.556, 10.25, 18.444], [1.993, 2.139, 20.134]]}, "run_times": ["melt and quench of 2 cells with the learned potential PET-MAD, 64 runs (186 atoms): 2,482 to 6,458 s each on 4 vCPUs (AMD EPYC, Intel Xeon).", "r²SCAN relaxation, 127 runs (186 atoms): 178 to 1,046 s each on 16 vCPUs (AMD EPYC, Intel Xeon).", "HSE06 single point, 4 runs (186 atoms): 775 to 1,343 s each on 16 vCPUs (AMD EPYC, Intel Xeon)."]}